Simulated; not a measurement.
{"formula": "Bi3Ir3O11", "space_group": "Pn-3", "property": "Bader charges", "method": {"name": "r²SCAN, with Bader's analysis of the density", "program": "our DFT code", "known_error": "In our tests on over 100 crystals, our DFT code's and VASP's mean charges of an element differed by 0.01 e in the median, and by about 0.3 e at most, in perchlorates, where our DFT code's match a calculation with all the electrons."}, "notes": ["Sites are numbered by element in the order of the structure's list, and are given only where an element's atoms differ by 0.05 e or more.", "A Bader charge is not an oxidation state: in a salt it's usually smaller, and in an alloy it also counts how the atoms share the space.", "Our own script averages the atoms' charges, and gives any maximum of the density on a bond between two like atoms of a non-metal or metalloid to those atoms.", "Electrons between the atoms, as in an electride, count as an atom's unless the density has a maximum there.", "The values leave out spin–orbit coupling.", "The remaining notes are on the crystal's structure and ground state.", "Without a U, r²SCAN can turn an insulating oxide or halide with moments into a metal.", "r²SCAN can give a metal moments that are too large, or that the real one lacks, and can choose the wrong order."], "values": {"mean_charges_e": {"Bi": 2.02, "Ir": 1.84, "O": -1.05}, "charges_of_unlike_sites_e": {"Bi1": 2.08, "Bi2": 1.99, "O1": -1.21, "O2": -0.99, "O3": -1.03}, "mean_basin_volumes_Å3": {"Bi": 17.1, "Ir": 11.7, "O": 11.0}}, "structure": {"origin_choice": 2, "cell": {"a": 9.401}, "sites": [["Bi", "4b", 0, 0, 0], ["Bi", "8e", 0.3825, 0.3825, 0.3825], ["Ir", "12g", 0.0918, 0.75, 0.25], ["O", "8e", 0.1477, 0.1477, 0.1477], ["O", "12f", 0.6099, 0.25, 0.25], ["O", "24h", 0.0406, 0.084, 0.7561]], "relaxed_in": "r²SCAN", "starting_structure": "a calculated one from the Materials Project"}, "ground_state": {"method": "r²SCAN", "program": "our DFT code", "energy_above_hull_meV_per_atom": 0, "magnetic_order": "antiferromagnetic"}, "notes_on_the_results": {"notes": ["The remaining notes are on the crystal's structure and ground state.", "Spin–orbit coupling takes the ground state's density of states at the Fermi level from 0.20 to 0.30 per eV per atom.", "Spin–orbit coupling takes the ground state's largest spin moment from 0.27 to 0.17 μB."]}, "run_times": {"this_property": ["Our DFT code, r²SCAN single point with Bader charges (68 atoms, 108 k-points, spin-polarised): 3.9 min on 16 vCPUs (Intel Xeon)."]}}